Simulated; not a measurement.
{"formula": "Li2Ti6O13", "space_group": "C2/m", "property": "point defect", "of": {"defect": "Li on Ti's site", "site": ["Ti", "4i", 0.2295, 0, 0.7711]}, "method": {"name": "r²SCAN supercell at one k-point, searched from several starting structures in PBEsol, relaxed in VASP, given its energies by single points in our DFT code, corrected for its size, and set against HSE06's band edges", "program": "VASP 6.6.1 for the supercells' structures, with our DFT code for their energies, our DFT code for the band edges and the permittivity, and pydefect 0.10.1 for the correction", "known_error": "This sort of defect wasn't checked systematically, but donors' levels deeper than 0.1 eV were 0.4 eV from measured ones on average, and anion vacancies' 0.6 eV; formation energies were 0.5 eV off for Schottky and Frenkel pairs, nearly all in halides, and a like calculation of neutral oxygen vacancies was 0.8 eV off. All those tests but the oxygen vacancies' had VASP's energies for the supercells, and not our DFT code's. The cells weren't relaxed again in our DFT code, which would usually change the energies only slightly."}, "notes": ["The remaining notes are on the crystal's structure and ground state.", "In a wide-gap oxide of Ti, V, Nb, Ta, Mo or W, the gap in r²SCAN is typically 0 to 15% below the measured edge of absorption, by our tests."], "caution": "Some of these results are doubtful; see the notes after them.", "values": {"host_band_gap_eV": 4.63, "stable_charges": null, "transition_levels": [{"charges": "+3/+2", "above_valence_band_eV": 1.0, "below_conduction_band_eV": 3.63}, {"charges": "+2/+1", "above_valence_band_eV": null, "below_conduction_band_eV": null}, {"charges": "+1/0", "above_valence_band_eV": null, "below_conduction_band_eV": null}, {"charges": "0/-1", "above_valence_band_eV": null, "below_conduction_band_eV": null}, {"charges": "-1/-3", "above_valence_band_eV": null, "below_conduction_band_eV": null}], "formation_energy_with_fermi_level_at_valence_band_top_eV": {"+3": 0.56, "+2": 1.56, "+1": null, "0": 3.64, "-1": null, "-2": 7.62, "-3": 9.09}, "formation_energy_with_fermi_level_in_mid_gap_eV": 2.15, "growth_for_these_energies": {"favours_the_defect": "most", "chemical_potentials_from_elements_at_0_K_eV": {"Li": -3.07, "Ti": -7.78}, "in_equilibrium_with": ["the phases into which the crystal would decompose, in its place", "O₂ gas at 1000 K and 1 bar", "solid TiO₂ from the Materials Project", "solid Li₂TiO₃ from the Materials Project"]}, "opposite_growth": {"chemical_potentials_from_elements_at_0_K_eV": {"Li": -1.78, "Ti": -2.62}, "in_equilibrium_with": ["the phases into which the crystal would decompose, in its place", "solid TiO₂ from the Materials Project", "solid Li₂TiO₃ from the Materials Project", "solid Li₅Ti₇O₁₆ (structure by analogy)"], "adds_to_formation_energy_eV": 3.87}, "unpaired_electrons": {"+3": 2, "+2": 1, "+1": 0, "0": 1, "-1": 0, "-3": 0}}, "structure": {"cell": {"a": 15.377, "b": 3.743, "c": 9.163, "beta": 99.5}, "sites": [["Li", "4i", 0.049, 0, 0.7527], ["Ti", "4i", 0.115, 0, 0.0939], ["Ti", "4i", 0.167, 0, 0.4354], ["Ti", "4i", 0.2295, 0, 0.7711], ["O", "2a", 0, 0, 0], ["O", "4i", 0.0736, 0, 0.2879], ["O", "4i", 0.1292, 0, 0.6129], ["O", "4i", 0.1584, 0, 0.9049], ["O", "4i", 0.2389, 0, 0.2432], ["O", "4i", 0.2958, 0, 0.5725], ["O", "4i", 0.3531, 0, 0.8878]], "relaxed_in": "r²SCAN", "starting_structure": "a measured one from the Crystallography Open Database"}, "ground_state": {"method": "r²SCAN", "program": "our DFT code", "energy_above_hull_meV_per_atom": 27, "magnetic_order": "none"}, "notes_on_the_results": {"notes": ["Charges from +3 to −3 were calculated, in a supercell of 63 atoms whose images lie 9.5 Å apart. There, at one mean-value k-point, away from Γ, VASP relaxed 28 defect structures with PBEsol, and then, with r²SCAN, the best at each charge that the defect held. A relaxation stops, often at its first step in the second functional, once it is predicted to gain under 4 meV more in the first or 8 meV in the second, and that gain is counted. One that runs out of steps may have up to 50 meV left. The size correction (after Kumagai and Oba) uses a static permittivity of 15 to 43 by axis. Of three sites it is on the one that is lowest at a charge of −3, by 0.27 and 0.47 eV in PBEsol. Its other charges were started only there, and on another site its levels may differ.", "Aligned by the mean electrostatic potential, HSE06's valence-band top lies 0.66 eV below r²SCAN's, and its conduction-band bottom 0.57 eV above r²SCAN's, whose gap is 3.41 eV with the supercell's settings. Unless it is said below, a deep level stays put while those edges move, so its depth changes by that edge's shift.", "The formation energies and levels are from single points in our DFT code with r²SCAN, at the same k-point, on the structures that VASP relaxed: the perfect cell's and the defect's at charges of +3, +2, +1, 0, −1, −2 and −3. The elements' energies are our DFT code's too, as the chemical potentials are. The structures, the spins, the orbitals that decide which states count and the relaxation that follows a capture are VASP's. So are r²SCAN's own gap and band edges above.", "At a charge of −3, it has 4 O at 1.90 to 2.14 Å, where Ti had 5 O at 1.77 to 2.02 Å (of which 1 O is now 2.31 Å away). At a charge of 0, with one unpaired electron and 92% of the atoms' spin on two O, it has 5 O at 1.89 to 2.29 Å, where Ti had 5 O at 1.77 to 2.02 Å (of which 1 O is now 2.94 Å away), and lies 0.4 Å off the site, and one O atom has moved 2.5 Å off its site, and two O have formed a bond of 1.34 Å. At a charge of +2, with one unpaired electron and 91% of the atoms' spin on three O, it has 5 O at 1.80 to 2.17 Å, where Ti had 5 O at 1.77 to 2.02 Å (of which 1 O is now 2.41 Å away), and lies 0.5 Å off the site, and one O atom has moved 2.2 Å off its site, and two O have formed a bond of 1.34 Å. At a charge of +3, with two unpaired electrons and 56% of the atoms' spin on two O, it has 4 O at 1.81 to 1.95 Å, where Ti had 5 O at 1.77 to 2.02 Å (of which 2 O are now 2.21 to 2.40 Å away), and lies 0.5 Å off the site, and one O atom has moved 2.2 Å off its site, and two O have formed a bond of 1.35 Å.", "These energies put the crystal 27 meV per atom above its competing phases of other formulas, which is within the functional's error, so it is taken as level with them, which narrows the chemical potentials' range or fixes them.", "The following capture's numbers are only for information, and aren't settled, since the energy of one of its two charges isn't. At a charge of 0 the defect can capture an electron from the conduction-band bottom, which frees 2.58 eV. The atoms then move, by 1.9 amu^½ Å in mass-weighted distance, and give 1.51 eV to phonons, so the emission peaks at 1.07 eV. Of that relaxation, 0.36 eV is the correction for the cell's size, mostly for the ions' polarisation beyond it. The motion and its forces are only those within the cell. By the forces that set off that motion, the phonons' mean energy is 81 meV, and so the Huang–Rhys factor is 19. That makes the band 0.82 eV wide at half its height in the cold, and 0.86 eV at 300 K. The two states' parabolas cross 0.19 eV up, which is the classical barrier to capture without light. Any error in HSE06's gap passes into these energies. This capture is at the level (0/−1), 2.05 eV above the valence-band top and 2.58 eV below the conduction-band bottom. That isn't among the levels above, since the state at a charge of −1 misses being stable by 0.23 eV where it comes nearest. In that state, it has 5 O at 1.91 to 2.06 Å, where Ti had 5 O at 1.77 to 2.02 Å (of which 1 O is now 2.76 Å away), and lies 0.3 Å off the site, and one O atom has moved 2.5 Å off its site, and two O have formed a bond of 1.50 Å.", "The closed shell at a charge of +1 came out unstable beside a stable open one, from whose structure it wasn't started. So a lower form or spin of it may have been missed, and its energy and levels aren't settled. The closed shell at a charge of −1 came out unstable beside a stable open one, from whose structure it wasn't started. So a lower form or spin of it may have been missed, and its energy and levels aren't settled.", "These numbers aren't settled, and are only for information. The charges that came out stable are +3, +2, 0 and −3. With the Fermi level at the valence-band top, the formation energy came out at 2.86 eV at a charge of +1 and 5.69 eV at −1. Counted from the valence-band top, the runs put the level (+2/0) at 1.04 eV and the level (0/−3) at 1.82 eV.", "O₂ is taken as no richer than at 1000 K and 1 bar, and all else is at 0 K. With the Fermi level less than 1.60 eV below the conduction-band bottom its energy is below zero, so it would form until it had pushed the Fermi level back.", "Its structure at a charge of +1 isn't described here, and may differ by bonds that are broken or made. Each charge's spin was chosen at a k-point that splits degenerate levels, and in PBEsol unless another came close there, so a higher one may be the true one. Only the nearest neighbours are listed, so longer bonds may be left out. In such a compound of Ti, HSE06's gap may be too wide as well as too narrow, and the levels' depths err with it. The edges' error also passes into the formation energies of charged states, and of those with a shallow or localised carrier."]}, "run_times": {"this_property": ["Our DFT code, r²SCAN single point (21 atoms, 36 k-points): 12 s on 4 vCPUs (Intel Xeon).", "Our DFT code, HSE06 single point with band energies (21 atoms, 25 k-points, bands at 5 k-points): 92 s on 16 vCPUs (Intel Xeon).", "Our DFT code, r²SCAN single point with band energies (21 atoms, 80 k-points, bands at 4 k-points): 22 s on 4 vCPUs (Intel Xeon).", "Our DFT code, r²SCAN DFPT Γ-point phonons, permittivity and Born charges with their ground state (21 atoms, 36 k-points, further k-points of its own for the field's response): 48 s on 16 vCPUs (AMD EPYC).", "pydefect, finite-size charge corrections, 33 runs: 1 to 5 s each on 4 vCPUs, summing to 91 s.", "Our DFT code, r²SCAN single point, 8 runs (63 atoms, 1 k-point): from 11 s (charged cell) to 23 s (spin-polarised, charged cell) on 4 vCPUs (Intel Xeon), summing to 2.2 min.", "Its runs, timed or not, include those on the perfect crystal, and any on an element, but not those behind its hull of competing phases."]}}